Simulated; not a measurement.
{"film": "amorphous In–Ga–Zn oxide (In:Ga:Zn = 3:2:1)", "defect": "two H in an oxygen vacancy", "method": "Plane-wave PAW DFT in VASP 6.6.1, with the potentials In_d, Ga_d_GW, Zn, O and H, at 450 eV, in a periodic amorphous cell of about 72 metal atoms, made self-consistent at the one k-point (¼, ¼, ¼). Each run begins with a rough one in PBEsol, which in a charged cell gives a BRMIX warning, as it starts from neutral atoms. Every run is a single point at a structure that r²SCAN relaxed in our DFT code, in a cell that a learned potential had quenched. A defect's structure is a minimum from a search about one site. It needn't be the lowest there, nor its charge the stable one. The cell has one defect for about 100 O, and a uniform background cancels any charge. Its O are matched to the perfect film's by the least movement, which also names any vacant site, and a distance from the defect is from the nearest of that site and its H. r²SCAN and LAK are meta-GGAs, and HSE06 is a screened hybrid. A shift is a core electron's binding energy, as XPS sees it, less its element's mean in the perfect cell. An initial-state shift has no hole, and is that of the depth of r²SCAN's 1s level, for the metals too. A shift with the hole comes from the cost in total energy of taking an electron from one atom's O 1s, In 3d, Ga 2p or Zn 2p shell and out of the cell, while the valence electrons relax, without spin, and the atoms and the other core electrons are held. That cost less the 1s level's depth is set against its mean over eight O, or two atoms of that metal, drawn at random from the perfect cell, and the difference is added to the initial-state shift. A defect's cell is aligned with the perfect one on the levels of the half of the atoms that lie furthest from the defect. The atoms described are any hydroxyl's O, the nearest metal to any H on metal and, where electrons are trapped, the nearby metal or pair of metals whose spheres gain most s electrons in r²SCAN. Beside an H, those must also match the metals that hold the electrons in our DFT code. If that leaves no O or no metal, the most changed one is added, which is that within 4 Å whose 1s level the defect moves most, up or down. In, Ga and Zn count as bonded to O within 2.65, 2.35 and 2.5 Å, and to H within 2.45, 2.2 and 2.25, and H to O within 1.3.", "film's_making": "The film is modelled by 8 cubic, periodic and stoichiometric cells of 174 atoms, with no surface and no hydrogen of their own. A learned potential cooled each from a melt, at 10 K/ps from 1,900 to 700 K, at no pressure. r²SCAN relaxed the cells to zero pressure, though a cube keeps a shear stress of about 1 GPa, and aged them: it put a vacancy (neutral, and +2) or a proton at each O, or a hydride beside each metal atom, relaxed, undid that and relaxed again, and kept any form that was over 0.04 eV lower with no O–O or metal–metal bond. A wider search can still find lower ones. A sputtered or ALD film isn't made so, and its structure may differ.", "known_errors": "An initial-state shift can have the wrong sign beside a defect: in our first 450 or so defects, r²SCAN's hole added 0.4 to 1.0 eV at a hydroxyl, and took 0.3 to 1.0 eV from a metal with trapped electrons, 0.2 ± 0.1 from a hydride's metal and 0.1 ± 0.2 from an O beside a vacancy. Beside a charged defect that was alone, with no free carriers, the shifts would be roughly 0.2 eV higher for each positive charge and lower for each negative one, which can be 100% of them, and that isn't added. The few drawn atoms leave the zero of the shifts with a hole unsure by about 0.04 eV, or 8% of a shift of 0.5 eV. In five defects' cells, a cutoff of 600 eV or four k-points moved r²SCAN's shifts by at most 0.01 eV, or 2% of their mean size. Between gases, such shifts were within about 5% of those of PySCF with all electrons, though each metal had only two or three gases. No larger cell was tried, and no second code has repeated a film.", "lab_check": "Against hydroxyls' measured O 1s shifts in eight crystalline hydroxides and oxyhydroxides, r²SCAN's were 14% (0.16 eV) off on average, mostly too small, which passes our bar of 25%. LAK's and HSE06's were 12% off. In amorphous InGaZnO₄, ZnGa₂O₄ and ZnAl₂O₄, seven separations of O 1s from a metal's line, less the same in that metal's own oxide, were 92% (0.23 eV) off in r²SCAN, which misses that bar, though the sources themselves scatter by 0.1 to 0.3 eV. The shifts of metal–metal bonds in GaSe and InSe had the right sign and were 33% too small, but are too few for a test. No shift at a vacancy or a hydride was checked.", "series": "XPS shifts: pairs of H in oxygen vacancies in amorphous In–Ga–Zn oxide (In:Ga:Zn = 3:2:1)", "cell": {"name": "cell 2, site 82", "atoms_with_no_defect": "In36 Ga24 Zn12 O102", "side_Å": 13.08, "film's_density_g/cm³": 6.15}, "charge": "0", "hydrogen_is": "two H on metals", "metals_about_the_vacant_site_in_the_perfect_film": "In2Zn", "atoms_within_4_Å_of_the_defect_or_described_below,_by_their_numbers_in_this_cell,_xyz_in_Å": "the vacant site: -0.87 1.40 -1.09; H 173: 0.00 0.00 0.00; H 174: -1.35 1.79 -1.47; In 1: -1.63 -0.22 0.53; In 3: -1.62 0.55 -2.72; Zn 67: -0.75 3.65 -0.92; In 10: 0.37 -2.00 -1.27; O 166: 1.94 -0.50 -1.44; O 124: 1.27 -1.98 0.83; O 139: -2.61 3.77 -0.46; O 107: 1.33 2.71 -1.52; O 172: -1.67 -1.31 -1.56; Ga 40: 2.59 -0.57 0.53; O 102: 2.27 1.14 1.00; O 162: 0.31 0.98 -3.60; Ga 57: 1.68 1.12 -2.30; O 142: -1.92 1.58 1.55; O 87: -3.56 1.31 -3.35; O 79: -1.33 -1.19 2.46; Ga 55: 0.20 -2.23 2.37; Ga 38: -3.08 2.91 1.08; O 93: -0.48 4.76 -2.55; O 72: 0.66 4.38 0.26; O 153: -3.34 4.09 -3.45; O 131: -3.57 -0.91 0.50; O 101: -1.45 3.11 -5.01; Zn 65: -1.76 0.78 3.29; Ga 44: -1.70 4.74 -3.89; Ga 46: -3.43 2.59 -4.76; Zn 69: 0.53 2.86 -4.82; In 6: 2.60 3.03 0.16", "atoms": [{"line": "O 1s of atom 107", "is": "the most changed O within 4 Å", "neighbours_(and_how_many_O_each_metal_has)": "Ga at 1.80 Å (4 O), In at 2.13 Å (6 O), In at 2.23 Å (5 O), Zn at 2.36 Å (4 O)", "from_the_defect_Å": 2.6, "in_the_perfect_film": "Ga at 1.78 Å (4 O), In at 2.09 Å (6 O), In at 2.14 Å (5 O), Zn at 2.47 Å (5 O)", "moved_from_there_Å": 0.22, "initial-state_shift_in_r²SCAN_eV": 0.01, "of_which_the_change_from_the_perfect_film_eV": 0.39, "shift_with_the_hole_eV": {"r²SCAN": 0.06, "LAK": 0.04, "HSE06": 0.07}}, {"line": "In 3d of atom 1", "is": "the nearest metal to an H on metal", "neighbours": "O at 2.06, 2.08, 2.18 and 2.36 Å; H at 1.73 Å; nearest metal Zn at 2.93 Å", "from_the_defect_Å": 1.73, "in_the_perfect_film": "O at 2.07, 2.10, 2.11, 2.11 and 2.22 Å; nearest metal Zn at 2.94 Å", "moved_from_there_Å": 0.36, "initial-state_shift_in_r²SCAN_eV": 0.01, "of_which_the_change_from_the_perfect_film_eV": 0.4, "shift_with_the_hole_eV": {"r²SCAN": -0.11, "LAK": -0.13, "HSE06": -0.14}}, {"line": "In 3d of atom 3", "is": "the nearest metal to an H on metal", "neighbours": "O at 2.16, 2.18, 2.19 and 2.25 Å; H at 1.78 Å; nearest metal Ga at 2.93 Å", "from_the_defect_Å": 1.78, "in_the_perfect_film": "O at 2.04, 2.13, 2.13, 2.22 and 2.24 Å; nearest metal Ga at 2.92 Å", "moved_from_there_Å": 0.15, "initial-state_shift_in_r²SCAN_eV": 0.83, "of_which_the_change_from_the_perfect_film_eV": 0.33, "shift_with_the_hole_eV": {"r²SCAN": 0.63, "LAK": 0.65, "HSE06": 0.66}}], "other_atoms_within_4_Å": {"columns": "the atom (and its neighbours), its distance from the defect in Å, its initial-state shift in r²SCAN, and the change in that from the perfect film, in eV", "rows": ["Zn 67 (4 O and 1 H, was 5 O) 2.03 0.09 0.71", "In 10 (6 O and 1 H, was 6 O) 2.40 0.49 0.24", "O 166 (In2Ga2) 2.47 0.42 0.07", "O 124 (InGa2Zn) 2.50 0.63 0.02", "O 139 (InGaZn) 2.55 -0.43 0.30", "O 172 (In4) 2.64 0.34 -0.18", "Ga 40 (5 O) 2.71 -0.09 0.06", "O 102 (InGaZn) 2.73 -0.85 0.03", "O 162 (In2GaZn) 2.81 0.94 -0.04", "Ga 57 (4 O) 2.84 0.31 0.15", "O 142 (InGaZn) 2.84 -0.29 0.36", "O 87 (InGa2Zn, was InGa2) 2.95 0.47 0.01", "O 79 (In2GaZn, was InGaZn) 3.04 0.21 0.38", "Ga 55 (4 O) 3.26 0.34 0.17", "Ga 38 (4 O) 3.28 -0.43 0.23", "O 93 (InGaZn) 3.28 -0.20 0.20", "O 72 (InGaZn) 3.62 -0.29 0.11", "O 153 (InGa2) 3.62 -0.44 0.04", "O 131 (In3) 3.72 -0.28 0.32", "O 101 (InGa2Zn) 3.78 0.65 0.12", "Zn 65 (4 O) 3.81 0.11 0.45", "Ga 44 (4 O) 3.83 0.04 0.07", "Ga 46 (5 O) 3.97 0.39 0.09", "Zn 69 (4 O) 3.99 0.61 0.10", "In 6 (6 O) 3.99 -0.63 0.17"]}, "initial-state_shifts_in_r²SCAN_of_the_cell's_101_O": {"mean_change_from_the_perfect_film_of_the_15_within_4_Å_eV": 0.14, "greatest_eV": {"here": 0.98, "at_the_same_sites_in_the_perfect_film": 0.97}, "number_over_+0.8_eV": {"here": 3, "at_the_same_sites_in_the_perfect_film": 3}}, "mean_seconds_for_one_hole_on_16_vCPUs,_with_the_last_two_starting_from_r²SCAN's_orbitals": {"the start in PBEsol": 375, "r²SCAN": 563, "LAK": 637, "HSE06": 3266}, "run_times": ["r²SCAN ground state, with core levels and field gradients, in VASP, 2 runs (174 to 175 atoms): 671 to 821 s each on 16 vCPUs (AMD EPYC, Intel Xeon).", "single points with a core hole in r²SCAN, then LAK, then HSE06, in VASP, 3 runs (175 atoms): 3,976 to 5,464 s each on 16 vCPUs (AMD EPYC, Intel Xeon).", "LAK ground state, with core levels and field gradients, in VASP (175 atoms): 980 s on 16 vCPUs (AMD EPYC).", "HSE06 ground state, with core levels and field gradients, in VASP (175 atoms): 3,386 s on 16 vCPUs (AMD EPYC)."]}